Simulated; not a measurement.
{"formula": "Co2Ni6Rh", "space_group": "C2/m", "property": "electric field gradients and quadrupole couplings", "method": {"name": "r²SCAN", "program": "our DFT code", "known_error": "In our tests on 74 crystals, none a known magnet or with a U, 83 quadrupole couplings lay typically 10% from the measured ones, but small ones can be far off, and in four salts with nearly degenerate d orbitals Fe's Mössbauer splittings were mostly 1.6 to 3 times too large."}, "notes": ["The gradients are for atoms at rest. Vzz is the tensor's principal value of largest size. A coupling is the size of eQVzz/h, for the isotope's tabulated quadrupole moment Q (Stone, IAEA, INDC(NDS)-0833, 2021). A site's number counts its element's sites in the structure's order.", "The gradients are those of the magnetic state, whose order, uneven filling of the orbitals or slight distortion can give a site a gradient or an asymmetry that the structure's symmetry forbids. Where it makes a site's atoms differ, the largest is given. An NQR line leaves out the hyperfine field of that order, which would split it.", "The remaining notes are on the crystal's structure and ground state.", "r²SCAN puts the magnetic metals Cr, Fe and Co too low in energy beside many of their compounds, so one that has been made can seem unstable, most of all where that element is among its competing phases.", "r²SCAN can give a metal moments that are too large, or that the real one lacks, and can choose the wrong order."], "caution": "Some of these results are doubtful; see the notes after them.", "structure": {"cell": {"a": 7.996, "b": 3.489, "c": 7.55, "beta": 109.51}, "sites": [["Co", "4i", 0.3289, 0, 0.7691], ["Ni", "4i", 0.0004, 0, 0.6632], ["Ni", "4i", 0.3331, 0, 0.1151], ["Ni", "4i", 0.3328, 0, 0.4467], ["Rh", "2a", 0, 0, 0]], "relaxed_in": "r²SCAN", "starting_structure": "a calculated one from the Alexandria database"}, "values": {"sites": {"Co": {"Vzz_1e21_V_per_m2": 1.87, "asymmetry": 0.76, "Vzz_axis": "along b", "isotope": "59Co", "quadrupole_coupling_size_MHz": 19.0, "highest_NQR_line_MHz": 3.82}, "Ni1": {"Vzz_1e21_V_per_m2": -0.7, "asymmetry": 0.31, "isotope": "61Ni", "quadrupole_coupling_size_MHz": 2.74, "highest_NQR_line_MHz": 1.39}, "Ni2": {"Vzz_1e21_V_per_m2": -2.22, "asymmetry": 0.02, "isotope": "61Ni", "quadrupole_coupling_size_MHz": 8.7, "highest_NQR_line_MHz": 4.35}, "Ni3": {"Vzz_1e21_V_per_m2": -1.11, "asymmetry": 0.47, "isotope": "61Ni", "quadrupole_coupling_size_MHz": 4.34, "highest_NQR_line_MHz": 2.25}, "Rh": {"Vzz_1e21_V_per_m2": -2.09, "asymmetry": 0.57}}}, "ground_state": {"method": "r²SCAN", "program": "our DFT code", "energy_above_hull_meV_per_atom": 18, "magnetic_order": "ferromagnetic"}, "notes_on_the_results": {"notes": ["By Löwdin's projections, Co's d orbitals hold 7.69 electrons, and dxy + dx²−y² − (dxz + dyz)/2 − dz² is +0.09, with z along the axis of Vzz. These counts move charge from anions to cations, so they compare only between sites with like neighbours, and to about 0.03 electron. A positive imbalance makes Vzz more positive, but uneven p orbitals, which aren't counted, often outweigh it.", "The gradient at Ni1, Ni2 and Ni3 is less sure than the known error says. In our repeats of gradients over 0.3 × 10²¹ V/m² that passed our other checks, our DFT code's and VASP's sizes differed by over a quarter at 17 of 48 sites of Ni and 12 of 44 of Ir, against 4% of all others.", "At Ni1, Ni2, Ni3 and Rh, a coarser mesh of k-points may change the gradient by up to a quarter, or by 0.04 × 10²¹ V/m² where it is small.", "The remaining notes are on the crystal's structure and ground state.", "The ground state leaves out spin–orbit coupling, which is strong on Rh, and can change or remove the moments, and with them the order and any gap."]}, "run_times": {"this_property": ["Our DFT code, r²SCAN single point with electric field gradients, 2 runs (9 atoms, spin-polarised): 2.5 min (1,944 k-points) and 5.7 min (4,200 k-points) on 16 vCPUs (AMD EPYC).", "Our DFT code, r²SCAN single point (9 atoms, 980 k-points, spin-polarised): 74 s on 16 vCPUs (AMD EPYC).", "Together these used 2.5 vCPU-hours."]}}